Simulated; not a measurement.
{"formula": "Ti3Rh2Sn3", "space_group": "P-62m", "property": "optical response and colour of a metal", "method": {"name": "r²SCAN", "program": "dft", "known_error": "In our tests on 21 metals, its reflectance near 633 nm missed the measured one by 4 percentage points in the median, but by 19 to 28 in copper, TiN and AuAl₂, and in an earlier test by 38 in VN."}, "notes": ["The spectrum is that of independent particles, without local fields or spin–orbit coupling. The free electrons' damping isn't calculated, but taken as 0.1 eV. The transitions between bands are smeared by 0.1 eV, and their lifetimes, which would smooth peaks and dips, are left out.", "A reflectance is a flat surface's at normal incidence, and the colour is that of its mirror reflection in daylight. They and ε are means over polarisations. The film is free-standing and has that mean ε, and the sunlight is AM1.5G. The sphere is far smaller than the wavelength, and a value for a range is a mean over photon energy. The dip is the lowest clear local minimum from 390 to 750 nm, and its place is only rough.", "These are the figures of the magnetic order that is given, and can change much with that order. The plasma energy and colour can be far off if the moments are false.", "The lowest plasmon is taken as the first energy at which ε₁ rises through zero with an ε₂ under 2, or under 5 if that zero is sharp. The strongest peak of energy loss can lie far higher. Over 8 eV ε₁ often grazes zero, so the plasmon can be many eV wide, and another zero could have counted. Its energy hasn't been tested against measurement."], "caution": "The crystal's structure or ground state is in some doubt; see the notes after the results.", "values": {"unscreened_plasma_energy_of_free_electrons_eV": 3.19, "polarisation_of_plasmon_and_onset": "across c", "lowest_plasmon_eV": 14.47, "interband_onset_eV": null, "reflectance_percent": {"450 nm": 49, "550 nm": 54, "633 nm": 55, "650 nm": 56}, "permittivity_at_633_nm": {"ε1": 1.5, "ε2": 23}, "dip_in_reflectance": {"wavelength_nm": 460, "reflectance_percent": 49}, "interband_ε2": {"0.5 eV": 46, "0.75 eV": 50, "1 eV": 40, "1.25 eV": 42, "1.5 eV": 34, "2 eV": 22, "3 eV": 20, "5 eV": 8.6}, "colour_CIELAB": {"L*": 78, "a*": -1, "b*": 4, "C*": 4}, "sunlight_absorbed_by_an_opaque_piece_percent": 42, "daylight_through_a_10_nm_film_percent": 20, "width_of_hyperbolic_range_eV": null, "absorption_of_a_small_sphere_in_water_um2_per_um3": {"400 to 700 nm": 12, "700 to 1350 nm": 4.0}, "mean_interband_ε2_from_800_to_2500_nm": 43}, "structure": {"cell": {"a": 7.399, "c": 3.007}, "sites": [["Ti", "3f", 0.3852, 0, 0], ["Rh", "2d", "1/3", "2/3", 0.5], ["Sn", "3g", 0.7404, 0, 0.5]], "relaxed_in": "r²SCAN", "starting_structure": "a calculated one from the Alexandria database"}, "ground_state": {"method": "r²SCAN", "program": "dft", "energy_above_hull_meV_per_atom": 81, "magnetic_order": "ferrimagnetic", "kind_of_order_is_decided_in_this_method": false}, "notes_on_the_results": {"notes": ["The free electrons' plasma energy is 3.19 eV (3.5 across c and 2.3 along c). The plasmon is given for light polarised across c, where the crystal conducts best. That polarisation's ε₁ first rises through zero at 0.54 eV, but with an ε₂ of 54 that is too damped to count as a plasmon. The lowest zero that is sharp, or has little loss, is the plasmon at 14.47 eV.", "For light polarised across c, the ε₂ of the transitions between bands is already over 1 at 0.3 eV, the lowest energy that is looked at, so no onset is given. A clear window, in which it stays under 1 just above the plasmon, is looked for only where the plasmon lies under 5 eV.", "At 633 nm, by axis, ε is 3.1 + 22i across c and −1.7 + 24i along c. Depending on the polarisation, it reflects 53% across c and 58% along c, a contrast of 5 points.", "The absorption of a small sphere of it in water has no strong, clear peak between 0.5 and 5 eV, but rises to 59 μm² per μm³ by 5 eV. The sphere's plasmon needs ε₁ near −3.5 and a small ε₂.", "From 1.41 eV to 2.04 eV, ε₁ is negative for one polarisation and positive for another, and that is the widest of several such stretches. But to count as hyperbolic it has to be larger in size than ε₂ in both, and no such range is 0.05 eV wide. Within that stretch it comes nearest at 1.56 eV, where ε is 3.3 + 27i across c and −6.1 + 40i along c.", "The order of its spins splits polarisations that the structure makes alike, so its contrast between polarisations and any hyperbolic range may owe something to that order, and aren't given as values.", "The remaining notes are on the crystal's structure and ground state.", "The magnetic order is undecided, since most of the net moment is that of Ti spins, alone or in chains or layers, on which the other spins' couplings largely cancel, and no order was obtained that differs only in that these alternate. DFT often gives a metal weak moments that the real one lacks, so this one's may not be real."]}, "run_times": {"this_property": ["r²SCAN single point with independent-particle optics (8 atoms, 784 k-points, 125 bands, k·p interpolation between the k-points, spin-polarised): 2.2 min on 16 vCPUs (AMD EPYC)."]}}